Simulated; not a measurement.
{"formula": "NaBaPt2Pb4", "space_group": "Amm2", "property": "electric field gradients and quadrupole couplings", "method": {"name": "r²SCAN", "program": "dft", "known_error": "These runs use's own PAW data, which differ from the ground state's."}, "notes": ["The gradients are for atoms at rest. Vzz is the tensor's principal value of largest size. A coupling is the size of eQVzz/h, for the isotope's tabulated quadrupole moment Q (Stone, IAEA, INDC(NDS)-0833, 2021). A site's number counts its element's sites in the structure's order.", "Spin–orbit coupling is left out, which can move the gradients at and beside Pt and Pb. In our tests it moved some heavy elements' by next to nothing, and Bi's in Bi₂Se₃ by over half."], "structure": {"cell": {"a": 8.02, "b": 4.563, "c": 11.863}, "sites": [["Na", "2a", 0, 0, 0], ["Ba", "2b", 0.5, 0, 0.1228], ["Pt", "2a", 0, 0, 0.2714], ["Pt", "2b", 0.5, 0, 0.8492], ["Pb", "4c", 0.1964, 0, 0.7142], ["Pb", "4c", 0.2897, 0, 0.4142]], "relaxed_in": "r²SCAN", "starting_structure": "a calculated one from the Open Quantum Materials Database"}, "values": {"sites": {"Na": {"Vzz_1e21_V_per_m2": -0.8, "asymmetry": 0.52, "isotope": "23Na", "quadrupole_coupling_size_MHz": 2.0, "highest_NQR_line_MHz": 1.05}, "Ba": {"Vzz_1e21_V_per_m2": -9.73, "asymmetry": 0.7, "isotope": "137Ba", "quadrupole_coupling_size_MHz": 55.6, "highest_NQR_line_MHz": 30.0}, "Pt1": {"Vzz_1e21_V_per_m2": 8.92, "asymmetry": 0.55, "Vzz_axis": "along c"}, "Pt2": {"Vzz_1e21_V_per_m2": 13.2, "asymmetry": 0.27, "Vzz_axis": "along c (towards a neighbouring Ba)"}, "Pb1": {"Vzz_1e21_V_per_m2": 29.2, "asymmetry": 0.22}, "Pb2": {"Vzz_1e21_V_per_m2": 10.6, "asymmetry": 0.36}}}, "ground_state": {"method": "r²SCAN", "program": "dft", "energy_above_hull_meV_per_atom": 2, "magnetic_order": "none"}, "notes_on_the_results": {"notes": ["By Löwdin's projections in the DFT code, Pt1's d orbitals hold 9.16 electrons, and dxy + dx²−y² − (dxz + dyz)/2 − dz² is −0.15, with z along the axis of Vzz; Pt2's d orbitals hold 9.12 electrons, and dxy + dx²−y² − (dxz + dyz)/2 − dz² is −0.07, with z along the axis of Vzz. These counts move charge from anions to cations, so they compare only between sites with like neighbours, and to about 0.03 electron. A positive imbalance makes Vzz more positive, but uneven p orbitals, which aren't counted, often outweigh it.", "The gradient at Pt1 and Pt2 is what is left of large parts that cancel.", "At Na, Ba, Pb1 and Pb2, a coarser mesh of k-points may change the gradient by up to a quarter, or by 0.04 × 10²¹ V/m² where it is small.", "We haven't compared a gradient at Pt1, Pt2, Pb1 and Pb2 with measurement, so the known error doesn't cover it."]}, "run_times": {"this_property": ["r²SCAN single point with electric field gradients (8 atoms, 1,944 k-points): 3.6 min on 4 vCPUs (Intel Xeon).", "r²SCAN single point with electric field gradients on a coarser k-mesh as a check (8 atoms, 864 k-points): 66 s on 4 vCPUs (Intel Xeon).", "r²SCAN single point (8 atoms, 480 k-points): 87 s on 4 vCPUs (Intel Xeon).", "Together these used 25 vCPU-minutes."]}}